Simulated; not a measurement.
{"formula": "MnCo3", "space_group": "I4/mmm", "property": "relaxed structure and formation energy", "method": {"name": "r²SCAN", "program": "dft", "known_error": "On magnetic metals in our tests, it missed measured formation enthalpies by 0.08 eV per atom and volumes by 2% on average. Its competing phases and elements may have used any of our builds. Put on one zero, their energies agreed within 0.13 meV per atom in nine of ten, but about one magnetic run in fifty ended in another state."}, "notes": ["A learned potential took the relaxation's first steps, and DFT finished it. No distortion of lower symmetry was looked for, except any that an order of spins or orbitals brings, so the crystal may be unstable against one.", "The hull is built from a list of measured and predicted phases of these elements, in the same method. Most of those were relaxed by a learned potential and then loosely by DFT, which in a few left the potential's cell as it was.", "In our tests the cohesive energies of 22 transition metals missed by 0.4 eV per atom on average, and a compound carries its elements' errors in proportion.", "The states at the Fermi level are averaged over about 0.1 eV.", "A label such as Co1 counts that element's sites, in the structure's order.", "The formation energy is relative to antiferromagnetic δ-Mn (lower in r²SCAN than its usual form) and ferromagnetic fcc Co (lower in r²SCAN than its usual form).", "r²SCAN puts the magnetic metals Cr, Fe and Co too low in energy beside many of their compounds, so one that has been made can seem unstable, most of all where that element is among its competing phases. In our tests, the formation energies of CoSb, Co₂P, Zr₂Co, HfCo₂, FeGe, FeSi and Cr₃Si lay about 0.1 to 0.2 eV per atom above measured ones, but those of Pt's alloys with Cr or Fe (CrPt₃, FePt, FePt₃ and Fe₃Pt) lay about as far below.", "r²SCAN can give a metal moments that are too large, or that the real one lacks, and can choose the wrong order."], "caution": "Some of these results are doubtful; see the notes after them.", "structure": {"cell": {"a": 3.581, "c": 7.314}, "sites": [["Mn", "2a", 0, 0, 0], ["Co", "2b", 0, 0, 0.5], ["Co", "4d", 0, 0.5, 0.25]], "relaxed_in": "r²SCAN", "before_relaxation": {"source": "a calculated one from the Open Quantum Materials Database", "space_group": "I4/mmm", "cell": {"a": 3.455, "c": 6.956}, "sites": [["Mn", "2a", 0, 0, 0], ["Co", "2b", 0, 0, 0.5], ["Co", "4d", 0, 0.5, 0.25]]}}, "values": {"formation_energy_eV_per_atom": 0.033, "energy_above_hull_meV_per_atom": 146, "cohesive_energy_eV_per_atom": 4.32, "band_gap_eV": 0.0, "states_at_fermi_level_per_eV_per_atom": 0.62, "unenhanced_sommerfeld_coefficient_mJ_per_K2_per_mol_of_atoms": 1.47, "density_g_per_cm3": 8.21, "volume_Å3_per_atom": 11.72, "magnetic_order": "ferromagnetic", "kind_of_order_is_decided_in_this_method": true, "net_moment_μB_per_formula_unit": 9.09, "dimensions_of_bonding": 3, "is_polar": false, "nearest_neighbours_Å": {"Co–Co": 2.53, "Mn–Co": 2.53}, "neighbours": {"Mn": "12 Co (4 at 2.53 and 8 at 2.56 Å) [cuboctahedron]", "Co1": "4 Mn at 2.53 Å and 8 Co at 2.56 Å [cuboctahedron]", "Co2": "8 Co (4 at 2.53 and 4 at 2.56 Å) and 4 Mn at 2.56 Å [cuboctahedron]"}, "shortest_distances_of_other_pairs_Å": {"Mn–Mn": 3.58}, "lowest_mixture_of_other_formulas": [{"formula": "MnCo2", "space_group": "Cmmm", "share_of_atoms": 0.75, "formation_energy_eV_per_atom": -0.151, "structure_is_from": "our own calculations"}, {"formula": "Co", "share_of_atoms": 0.25}], "energy_above_that_mixture_meV_per_atom": 146}, "measured": ["Measured on Co0.75Mn0.25 (alloy, Fm-3m): saturation moment per atom 0.5 μB (magnetisation)."], "notes_on_the_results": {"notes": ["Another structure of this formula, one from the Materials Project in space group Pm-3m, lies 4 meV per atom below the crystal, which counts as a tie, and has nearly the same volume."]}, "run_times": {"relaxation_and_ground_state": ["The learned potential PET-OMat, first guess at the structure, which DFT may not use (4 atoms): 13 s on 4 vCPUs (AMD EPYC).", "r²SCAN single point, 14 runs (spin-polarised): from 8 s (4 atoms, 245 k-points) to 83 s (8 atoms, 968 k-points) on 4 vCPUs (Intel Xeon), summing to 5.1 min.", "r²SCAN single point, 3 runs (spin-polarised, light settings): from 6 s (8 atoms, 432 k-points) to 12 s (16 atoms, 216 k-points) on 16 vCPUs, summing to 25 s.", "r²SCAN relaxation, 2 runs (4 atoms, spin-polarised): 21 s (864 k-points, 6 steps) and 24 s (972 k-points, 7 steps) on 4 vCPUs (Intel Xeon).", "r²SCAN relaxation, 3 runs (spin-polarised): from 14 s (4 atoms, 4,500 k-points, 6 steps) to 16 s (8 atoms, 384 k-points, 6 steps) on 16 vCPUs, summing to 45 s.", "r²SCAN single point with band energies (4 atoms, 4,500 k-points, bands at 392 k-points, spin-polarised): 12 s on 16 vCPUs (AMD EPYC).", "Together these used 46 vCPU-minutes."]}}